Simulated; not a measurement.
{"formula": "RbErZnTe3", "space_group": "Cmcm", "property": "lattice thermal conductivity", "of": {"temperature_K": 600}, "method": {"name": "the phonons' Boltzmann equation with three-phonon, four-phonon and isotope scattering, and wave-like tunnelling between branches, on forces from r²SCAN+rVV10", "program": "Our DFT code, phono3py 4.13 and FourPhonon 1.3, with our own scripts for the force constants", "known_error": "In our tests near 300 K, some in PBEsol, crystals that were too anharmonic for this method or had imaginary modes came out at 0.3 to 4 times the measured value."}, "notes": ["The crystal is taken as perfectly ordered, and any mixing of its elements on one kind of site, as in a solid solution, would usually lower the conductivity, and greatly if their masses differ widely.", "An element's sites are numbered in the order in which the structure lists them.", "Wavevectors q are in the reciprocal axes of the conventional cell. After ≡ comes the shortest equivalent one.", "Our tests of these vibrations against measurement had no crystal with a partly filled 4f shell in the core.", "The values leave out spin–orbit coupling.", "The remaining notes are on the crystal's structure and ground state.", "Er is calculated as trivalent, with its 4f electrons held in the core, so their moment and levels are left out. Its PAW file is pslibrary's, regenerated with an added f projector that was set by agreement with VASP.", "The gap in r²SCAN+rVV10 is typically 20 to 30% too narrow, by our tests.", "With spin–orbit coupling a gap in r²SCAN+rVV10 is usually too narrow, so it needn't be nearer the real one than the gap without.", "The ground state's values with spin–orbit coupling are our DFT code's without it, plus the changes that VASP finds in r²SCAN, since our DFT code can't add it with our PAW files that hold 4f electrons in the core."], "caution": "Some of these results are doubtful; see the notes after them.", "values": {"conductivity_W_per_m_K": null}, "structure": {"cell": {"a": 4.347, "b": 15.965, "c": 11.511}, "sites": [["Rb", "4c", 0, 0.2521, 0.25], ["Er", "4a", 0, 0, 0], ["Zn", "4c", 0, 0.5389, 0.25], ["Te", "4c", 0, 0.9358, 0.25], ["Te", "8f", 0, 0.3725, 0.5575]], "relaxed_in": "r²SCAN+rVV10", "starting_structure": "a calculated one from the Open Quantum Materials Database"}, "ground_state": {"method": "r²SCAN+rVV10", "program": "our DFT code", "energy_above_hull_meV_per_atom": 0, "magnetic_order_without_4f_moments": "none"}, "notes_on_the_results": {"notes": ["The conductivity isn't settled, since in displacements as large as thermal motion's at 600 K the cubic forces are 30.8% of the harmonic ones, and we trust force constants of the lattice at rest only up to 30%. Its phonons' widths are on average 5.2% of their frequencies. The fitted force constants give no imaginary phonon.", "The solution itself came to 0.59 W/(m K), as a mean over directions. That and the figures below may be far off, and count as no values. In our tests, crystals that were too anharmonic mostly came out at 0.4 to 0.9 times their measured conductivities, but CuI at 4 times. The force constants were fitted to the forces in 118 randomly displaced supercells, with Born charges found by perturbation theory in our DFT code with r²SCAN.", "By direction, the solution came to 0.96 W/(m K) along a, 0.24 along b and 0.58 along c.", "The heat capacity is 1.24 MJ/(m³ K). In displacements as large as classical thermal motion's, the cubic forces are 31% of the harmonic ones. The strongest bonds set that figure, which says little of a loosely held atom. Over all the modes, most of which carry little heat, the phonons' widths are on average 5.2% of their frequencies. Four-phonon collisions make 23% of the scattering of those that carry the heat.", "Half of the heat is carried by phonons below 34 cm⁻¹, and nine tenths below 83, in a spectrum that reaches 197. Half is carried by free paths of over 7.1 nm, in modes that hold 2.3% of the heat capacity. Half is carried by phonons that are faster than 1.4 km/s, and half by those that live longer than 4.6 ps. These medians follow whichever modes still carry the heat, so more scattering can raise them. Those figures are of the mean over directions. In the worst one, half of the heat is carried by modes that hold 0.36% of the heat capacity, and the carriers' velocities have a median component that way of 0.82 km/s, and their lifetimes a median of 7.4 ps. In the best, those are 1.6%, 1.2 km/s and 4.8 ps.", "By frequency, in steps of 20 cm⁻¹ from zero, the shares of the heat are 25, 40, 17, 8, 4 and 2%, with 4% above 120. By branch, counted from the lowest at each wavevector, the first 6 carry 18, 21, 18, 9, 9 and 2%, and the other 30 together 23%.", "These are the 8 modes with the largest shares of the heat on this mesh of 750 wavevectors, each with its number of equivalent wavevectors, its frequency, speed and lifetime, and their joint share: branch 3 at q = (1/15, 0, 0), ×2, 16 cm⁻¹, 3.1 km/s, 24 ps, 2.6%; branch 2 at q = (1/15, 0, 1/5), ×4, 16 cm⁻¹, 2.0 km/s, 21 ps, 1.6%; branch 2 at q = (1/15, 1/5, 1/5), ×8, 17 cm⁻¹, 1.9 km/s, 11 ps, 1.3%; branch 2 at q = (1/15, 0, 0), ×2, 9 cm⁻¹, 1.8 km/s, 36 ps, 1.3%; branch 4 at q = (2/15, 1/5, 1/5), ×8, 37 cm⁻¹, 2.6 km/s, 7.2 ps, 1.3%; branch 3 at q = (1/15, 1/5, 1/5), ×8, 25 cm⁻¹, 2.4 km/s, 6.4 ps, 1.2%; branch 3 at q = (1/15, 1/5, 0), ×4, 19 cm⁻¹, 2.9 km/s, 8.2 ps, 1.2%; branch 2 at q = (0, 0, 1/5), ×2, 11 cm⁻¹, 1.8 km/s, 26 ps, 1.1%. The modes nearest Γ also stand for the longer waves that the mesh misses, so their shares, and those of the lowest frequencies, depend on the mesh. The four-phonon rates are sampled at random, so the lifetime and share of a mode that is scattered mostly that way can be far off.", "It would be 27% higher without four-phonon scattering, the same with one isotope of each element, and 1% lower by relaxation times, which treat every collision as resisting the flow. Tunnelling between modes gives 19% of it, or 0.11 W/(m K), which is left out of the shares of the heat above. Our own correction for the longest sound waves, which phono3py's mesh samples poorly, gives 7% of the conductivity. In grains of 100 nm, whose walls scatter every phonon, it is 0.54 W/(m K), or 92% as much. That includes 0.11 W/(m K) of tunnelling, which was calculated again with the walls' scattering added to the modes' widths. Of the heat in those grains, tunnelling aside, half is carried below 36 cm⁻¹ and nine tenths below 85, and the lowest three branches carry 53%. With tunnelling, the conductivity within such a grain is 0.87 W/(m K) along a, 0.22 along b and 0.54 along c. Tunnelling isn't calculated again for the mean values without four-phonon scattering and with one isotope of each element, but is held at 0.11 W/(m K).", "By the fitted force constants, the lowest optical mode at Γ is 28 cm⁻¹, with 43% of its kinetic energy on Te (33% on Te2), 33% on Er and 23% on Rb; and the lowest mode of the waves that double the cell, at the zone-boundary point q = (1, 0, 0) ≡ (0, 1, 0), is 12 cm⁻¹, moving the atoms mostly along c, with 53% of its kinetic energy on Te (32% on Te2 and 20% on Te1) and 30% on Er. Under 40 cm⁻¹ the fit can be off by tens of cm⁻¹, and can hide a weak instability. A mode can be low because its atoms are heavy, so these shares needn't show which atom is held most loosely.", "At 600 K its phonons are strongly damped. Heat then also shifts their frequencies, which is left out, and can change the value by a third or more. The 4f levels of Er, which scatter phonons and hold heat in a real crystal, are left out.", "A separate calculation of its harmonic spectrum, by frozen waves, found no imaginary mode at its own wavevectors.", "The remaining notes are on the crystal's structure and ground state.", "The ground state's band edges weren't searched for again with spin–orbit coupling, so its gap with that may be too wide."]}, "run_times": {"this_property": ["Drawing of randomly displaced supercells: 2 s on 4 vCPUs (AMD EPYC).", "Our DFT code, r²SCAN+rVV10 single point, 122 runs: from 8 s (36 atoms, 8 k-points) to 45 s (60 atoms, 12 k-points) on 16 vCPUs, summing to 40 min.", "Our DFT code, r²SCAN DFPT permittivity and Born charges with their ground state (12 atoms, 48 k-points, 768-point k-mesh for the field's response in a reduced basis): 7.3 min on 16 vCPUs (AMD EPYC).", "phono3py and FourPhonon, phonon Boltzmann transport with three-phonon scattering and randomly sampled four-phonon processes, after a fit of force constants to given forces (12 atoms, 750 three-phonon q-points): 6.4 min on 16 vCPUs (Intel Xeon).", "Together these used 14 vCPU-hours."]}}